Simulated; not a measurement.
{"formula": "FeRhS4", "space_group": "P2_1/c", "property": "band gap", "method": {"name": "HSE06, without phonons or spin–orbit coupling", "program": "dft", "known_error": "In our tests HSE06 left no gap in two magnets that are measured to have one of about 1 eV or more."}, "notes": ["The calculation keeps the crystal's symmetry, so it could miss a gap that needs orbitals or charges to order, or atoms to pair.", "Spin–orbit coupling, which is left out, can open a gap in a partly filled 4d or 5d shell.", "An atomic sphere holds only a third to three quarters of a 4d or 5d ion's spin.", "The remaining notes are on the crystal's structure and ground state.", "Without a U, r²SCAN can turn an insulating sulfide or selenide with moments into a metal, as r²SCAN did GaV₄S₈ in our tests, though most such metals had no gap in HSE06 either."], "caution": "The crystal's structure or ground state is in some doubt; see the notes after the results.", "values": {"band_gap_eV": 0.0, "sizes_of_the_largest_moments_within_atomic_spheres_μB": {"Rh": 0.5, "Fe": 0.19}}, "structure": {"cell": {"a": 5.564, "b": 5.561, "c": 5.561, "beta": 90.39}, "sites": [["Fe", "2a", 0, 0, 0], ["Rh", "2d", 0.5, 0, 0.5], ["S", "4e", 0.1039, 0.1208, 0.6214], ["S", "4e", 0.3747, 0.6078, 0.6072]], "relaxed_in": "r²SCAN", "starting_structure": "a calculated one, made by putting other elements into a structure from the Materials Project or the Crystallography Open Database and relaxing it with the learned potential PET-OMat"}, "ground_state": {"method": "r²SCAN", "program": "dft", "energy_above_hull_meV_per_atom": 64, "band_gap_eV": 0.0, "magnetic_order": "ferromagnetic"}, "notes_on_the_results": {"notes": ["Neither spin has a gap at the Fermi level in HSE06.", "The remaining notes are on the crystal's structure and ground state.", "DFT often gives a metal weak moments that the real one lacks, so this one's may not be real."]}, "run_times": {"this_property": ["HSE06 single point with band energies, 2 runs (12 atoms, 90 k-points, bands at 14 k-points, spin-polarised): 97 s to 1.7 min each on 16 vCPUs (AMD EPYC).", "PBEsol+U single point, 7 runs (12 atoms, 3×3×3 k-mesh, spin-polarised): 6 to 9 s each on 4 vCPUs (AMD EPYC), summing to 52 s.", "PBEsol+U search for the lowest filling of the orbitals (12 atoms, 3×3×3 k-mesh, spin-polarised, light settings): 85 s on 4 vCPUs (AMD EPYC).", "Together these used 62 vCPU-minutes."]}}